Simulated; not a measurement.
{"formula": "BaSn2F10", "space_group": "C2/c", "property": "elastic stiffness", "method": {"name": "r²SCAN, from the stresses under strains of about 1% with the atoms relaxed, at 0 K", "program": "dft", "known_error": "In our tests of r²SCAN on semiconductors and insulators without moments, the bulk modulus was typically 6% from the measured one (167 crystals), and the shear modulus 4%, mostly too high (57)."}, "notes": ["The constants are the independent ones, in Voigt's notation, with x along a and y in the plane of a and b.", "The first three moduli are a polycrystal's, as Hill's means of Reuss's and Voigt's bounds, and they give the sound speeds and the Debye temperature. The hydrostatic bulk modulus is a single crystal's, in the limit of zero pressure. The minimum conductivity is Cahill's estimate of what vibrations alone would carry in the same solid fully disordered, at high temperature, and isn't the crystal's.", "An elastically stable crystal can still have unstable vibrations.", "The values leave out spin–orbit coupling.", "The remaining notes are on the crystal's structure and ground state.", "The gap of a halide in r²SCAN is typically 25 to 35% too narrow, by our tests."], "caution": "Some of these results are doubtful; see the notes after them.", "structure": {"cell": {"a": 14.155, "b": 5.079, "c": 11.171, "beta": 112.46}, "sites": [["Ba", "4e", 0, -0.0512, 0.25], ["Sn", "8f", 0.176, 0.4766, 0.6155], ["F", "8f", 0.0953, 0.154, 0.5707], ["F", "8f", 0.1195, 0.3533, 0.9488], ["F", "8f", 0.0715, 0.3936, 0.1757], ["F", "8f", 0.1949, 0.1256, 0.3934], ["F", "8f", 0.241, 0.3066, 0.7981]], "relaxed_in": "r²SCAN", "starting_structure": "a calculated one from the Open Quantum Materials Database"}, "values": {"bulk_modulus_GPa": 34.0, "shear_modulus_GPa": 14.8, "young_modulus_GPa": 38.8, "poisson_ratio": 0.31, "elastically_stable": true, "elastic_constants_GPa": {"C11": 64.3, "C12": 15.7, "C13": 37.0, "C22": 48.9, "C23": 26.0, "C33": 42.3, "C44": 17.4, "C55": 21.7, "C66": 21.2, "C15": 2.5, "C25": 3.5, "C35": 4.0, "C46": -1.0}, "density_g_per_cm3": 5.05, "hydrostatic_bulk_modulus_GPa": 33.2, "bulk_modulus_bounds_GPa": [33.2, 34.8], "shear_modulus_bounds_GPa": [12.5, 17.2], "universal_anisotropy_index": 1.9, "bulk_over_shear_modulus": 2.29, "young_moduli_along_x_y_z_GPa": [30.4, 31.3, 14.5], "linear_compressibilities_along_x_y_z_per_TPa": [6.71, 13.3, 10.1], "longitudinal_sound_speed_km_per_s": 3.26, "transverse_sound_speed_km_per_s": 1.71, "mean_sound_speed_km_per_s": 1.92, "debye_temperature_K": 235, "minimum_lattice_thermal_conductivity_W_per_m_K": 0.63}, "ground_state": {"method": "r²SCAN", "program": "dft", "energy_above_hull_meV_per_atom": 2, "magnetic_order": "none"}, "notes_on_the_results": {"notes": ["The crystal is so anisotropic that its polycrystal's shear modulus, and what follows from that, is only a rough guide.", "The remaining notes are on the crystal's structure and ground state.", "The crystal's relaxation moved far from the starting structure."]}, "run_times": {"this_property": ["r²SCAN relaxation in a fixed cell for the elastic constants, 9 runs (26 atoms, 54 k-points): from 16 s (1 step) to 60 s (6 steps) on 16 vCPUs, summing to 4.9 min."]}}